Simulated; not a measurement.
{"formula": "C10H10F6N2Ti", "space_group": "Ibam", "property": "refractive index and optical absorption", "method": {"name": "r²SCAN+rVV10 by independent particles, moved to HSE06's gap, without excitons, local fields, phonons or spin–orbit coupling", "program": "dft", "known_error": "In our tests on three crystals of molecules or rare-gas atoms the refractive index was 6 to 9% too high, partly because their relaxed cells are denser than the measured ones."}, "notes": ["The onsets rest on HSE06's gap, which is too narrow in such crystals, and leave out excitons, which lower a real edge and so take back much of that error, or reverse it. In our two tests, that gap lay 0.3 and 0.4 eV above the measured edge of absorption.", "Coordinates of k are in the reciprocal axes of the conventional cell.", "The remaining notes are on the crystal's structure and ground state.", "In a crystal of molecules, the gap in r²SCAN+rVV10 was typically 35 to 45% narrower than by G₀W₀ in our tests."], "values": {"refractive_index_at_long_wavelengths": 1.77, "electronic_permittivity": 3.12, "refractive_index_at_589_nm": 1.82, "refractive_index_at_589_nm_by_polarisation": {"along a": 1.61, "along b": 1.97, "along c": 1.85}, "birefringence_at_long_wavelengths": 0.315, "birefringence_at_589_nm": 0.359, "abbe_number": 21, "onset_of_direct_absorption_at_1_per_μm_eV": 4.54, "onset_above_band_gap_eV": 0.0, "onset_of_direct_absorption_at_10_per_μm_eV": 4.54, "direct_absorption_at_589_nm_per_μm": 0, "efficiency_of_an_ideal_solar_cell_0.5_μm_thick_by_direct_absorption_percent": 0.0}, "structure": {"cell": {"a": 6.874, "b": 11.772, "c": 13.118}, "sites": [["N", "8g", 0, 0.2064, 0.25], ["H", "8g", 0, 0.119, 0.25], ["H", "16k", 0.1117, 0.4213, 0.0964], ["H", "16k", 0.1153, 0.2089, 0.1041], ["Ti", "4c", 0, 0, 0], ["C", "8g", 0, 0.4376, 0.25], ["C", "16k", 0.0605, 0.3779, 0.1637], ["C", "16k", 0.0634, 0.2609, 0.1663], ["F", "8h", 0, 0, 0.1445], ["F", "8j", 0.1331, 0.8621, 0], ["F", "8j", 0.2367, 0.0779, 0]], "relaxed_in": "r²SCAN+rVV10", "starting_structure": "a measured one from the Crystallography Open Database"}, "ground_state": {"method": "r²SCAN+rVV10", "program": "dft", "energy_above_hull_meV_per_atom": 176, "magnetic_order": "none"}, "notes_on_the_results": {"notes": ["Every transition is moved up by 0.76 eV, which makes the least direct gap 4.54 eV, as in HSE06. That is also its band gap, to within 0.02 eV.", "The transition across r²SCAN+rVV10's least direct gap, at a point near k = (0.26, 0, 0), is allowed: its Kane energy 2|p|²/m is 1.08 eV, as a mean over polarisations (0.82 along a, 0.00 along b and 2.4 along c). That is summed over the 2 transitions within about 0.03 eV of the lowest. Another strong transition lies only 0.14 eV higher, and isn't counted.", "The polarisations' onsets lie close together: their spread, from where one reaches 1 per μm to where all do, is 0.01 eV.", "Up to 12 eV, the mean ε₂, smoothed by 0.1 eV, has 5 peaks, of which the lowest in energy and the most prominent are 4.2 at 4.7 eV, 5.7 at 6.2 eV, 3.5 at 6.9 eV and 2.1 at 10.5 eV."]}, "run_times": {"this_property": ["HSE06 single point with band energies (58 atoms, 16 k-points, bands at 5 k-points): 23 s on 16 vCPUs (AMD EPYC).", "r²SCAN+rVV10 single point with independent-particle optics (58 atoms, 32 k-points, 16-point k-mesh for the optics, 258 bands, k·p interpolation between the k-points): 22 s on 16 vCPUs (AMD EPYC).", "r²SCAN+rVV10 single point with independent-particle optics (58 atoms, 32 k-points, 1 k-point for the optics, 96 empty bands): 14 s on 16 vCPUs (AMD EPYC).", "Together these used 16 vCPU-minutes."]}}